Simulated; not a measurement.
{"formula": "AgCuRe2O8", "space_group": "C2/m", "property": "electric field gradients and quadrupole couplings", "method": {"name": "r²SCAN+rVV10", "program": "dft", "known_error": "In our tests on 74 crystals, 83 quadrupole couplings of various elements lay typically 10% from the measured ones, and within 25% four times in five, though small ones can be far off."}, "notes": ["The gradients are for atoms at rest. Vzz is the tensor's principal value of largest size. A coupling is the size of eQVzz/h, for the isotope's tabulated quadrupole moment Q (Stone, IAEA, INDC(NDS)-0833, 2021). A site's number counts its element's sites in the structure's order. The gradients are calculated with harder PAW data than usual, which can change the gradients at elements other than Re by about a tenth.", "Spin–orbit coupling is left out, which can move the gradients at and beside Re. In our tests it moved some heavy elements' by next to nothing, and Bi's in Bi₂Se₃ by over half.", "The remaining notes are on the crystal's structure and ground state.", "r²SCAN binds monovalent Cu in oxides too weakly against divalent Cu and the metal, by about 0.1 eV for each Cu atom in our test against measurement. So it makes Cu₂O unstable against CuO and Cu, though the real one is stable.", "r²SCAN+rVV10 puts Cu's and Ag's filled d levels too high, so such a compound's gap is typically 0.8 to 1.5 eV too narrow, and can close."], "caution": "The crystal's structure or ground state is in some doubt; see the notes after the results.", "structure": {"cell": {"a": 9.939, "b": 5.573, "c": 7.042, "beta": 110.28}, "sites": [["Ag", "2a", 0, 0, 0], ["Cu", "2d", 0, 0.5, 0.5], ["Re", "4i", 0.2323, 0, 0.7485], ["O", "4i", 0.206, 0, 0.9836], ["O", "4i", 0.4138, 0, 0.7854], ["O", "8j", 0.1515, 0.2514, 0.6118]], "relaxed_in": "r²SCAN+rVV10", "starting_structure": "a calculated one from the Alexandria database"}, "values": {"sites": {"Ag": {"Vzz_1e21_V_per_m2": -19.0, "asymmetry": 0.37}, "Cu": {"Vzz_1e21_V_per_m2": 5.44, "asymmetry": 0.03, "isotope": "63Cu", "quadrupole_coupling_size_MHz": 28.9, "highest_NQR_line_MHz": 14.5}, "Re": {"Vzz_1e21_V_per_m2": -1.78, "asymmetry": 0.03, "Vzz_axis": "at 19° to its shortest bond (to O)", "isotope": "187Re", "quadrupole_coupling_size_MHz": 83.4, "highest_NQR_line_MHz": 25.0}, "O1": {"Vzz_1e21_V_per_m2": 4.73, "asymmetry": 0.78, "isotope": "17O", "quadrupole_coupling_size_MHz": 2.93, "highest_NQR_line_MHz": 0.803}, "O2": {"Vzz_1e21_V_per_m2": 2.19, "asymmetry": 0.27, "isotope": "17O", "quadrupole_coupling_size_MHz": 1.36, "highest_NQR_line_MHz": 0.402}, "O3": {"Vzz_1e21_V_per_m2": 4.39, "asymmetry": 0.21, "isotope": "17O", "quadrupole_coupling_size_MHz": 2.72, "highest_NQR_line_MHz": 0.809}}}, "ground_state": {"method": "r²SCAN+rVV10", "program": "dft", "energy_above_hull_meV_per_atom": 94, "magnetic_order": "none"}, "notes_on_the_results": {"notes": ["By Löwdin's projections, Re's d orbitals hold 4.63 electrons, and dxy + dx²−y² − (dxz + dyz)/2 − dz² is 0.00, with z along the axis of Vzz. These counts move charge from anions to cations, so they compare only between sites with like neighbours, and to about 0.03 electron. A positive imbalance makes Vzz more positive, but uneven p orbitals, which aren't counted, often outweigh it.", "The remaining notes are on the crystal's structure and ground state.", "The crystal's relaxation moved far from the starting structure.", "The crystal's strongest bonds, judged by their lengths, formed layers before its relaxation, and now form a three-dimensional network."]}, "run_times": {"this_property": ["r²SCAN+rVV10 single point with electric field gradients (12 atoms, 245 k-points, 800 eV cutoff): 38 s on 16 vCPUs (Intel Xeon).", "r²SCAN+rVV10 single point (12 atoms, 245 k-points): 17 s on 16 vCPUs (Intel Xeon).", "Together these used 15 vCPU-minutes."]}}